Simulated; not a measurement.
{"formula": "Sc4NiIr3", "space_group": "I4/mmm", "property": "Mössbauer parameters", "of": {"nucleus": "193Ir"}, "method": {"name": "r²SCAN", "program": "dft", "known_error": "These runs use the DFT code's usual PAW data, as the ground state did."}, "notes": ["The hyperfine field rests on the calculated magnetic order, leaves out its orbital and dipolar parts, which can be as large, and isn't given as a value. It has hardly been tested at this nucleus, and may be several times off.", "Spin–orbit coupling is left out, which can move the gradients at and beside Ir. In our tests it moved some heavy elements' by next to nothing, and Bi's in Bi₂Se₃ by over half.", "The gradients are those of the magnetic state, whose order, uneven filling of the orbitals or slight distortion can give a site a gradient or an asymmetry that the structure's symmetry forbids."], "caution": "Some of these results are doubtful; see the notes after them.", "values": {"sites": {"Ir1": {"isomer_shift_mm_per_s": 2.04, "quadrupole_splitting_mm_per_s": 0.24, "Vzz_1e21_V_per_m2": 1.54, "asymmetry": 0.11, "Vzz_axis": "along c", "contact_hyperfine_field_T": null}, "Ir2": {"isomer_shift_mm_per_s": 1.25, "quadrupole_splitting_mm_per_s": 0.58, "Vzz_1e21_V_per_m2": 3.78, "asymmetry": 0.01, "Vzz_axis": "along c", "contact_hyperfine_field_T": null}}, "mean_isomer_shift_mm_per_s": 1.51}, "structure": {"cell": {"a": 4.492, "c": 12.987}, "sites": [["Sc", "8g", 0, 0.5, 0.1239], ["Ni", "2a", 0, 0, 0], ["Ir", "2b", 0, 0, 0.5], ["Ir", "4e", 0, 0, 0.2493]], "relaxed_in": "r²SCAN", "starting_structure": "a calculated one from the Alexandria database"}, "ground_state": {"method": "r²SCAN", "program": "dft", "energy_above_hull_meV_per_atom": 3, "magnetic_order": "antiferromagnetic", "kind_of_order_is_decided_in_this_method": false}, "notes_on_the_results": {"notes": ["The parameters are for atoms at rest. Velocities are for the γ ray of 73 keV. The splitting has the sign of eQVzz, for the ground level's tabulated quadrupole moment Q of +751 mb (Stone, IAEA, INDC(NDS)-0833, 2021). A site's number counts its element's sites in the structure's order.", "At Ir1, a coarser mesh of k-points changes the quadrupole splitting by 0.05 mm/s.", "At Ir1 the calculation gives a contact hyperfine field of zero.", "At Ir2 the calculation gives a contact hyperfine field of size 11.3 T.", "By Löwdin's projections in the DFT code, Ir1's d orbitals hold 8.17 electrons, and dxy + dx²−y² − (dxz + dyz)/2 − dz² is +0.01, with z along the axis of Vzz; Ir2's d orbitals hold 8.12 electrons, and dxy + dx²−y² − (dxz + dyz)/2 − dz² is −0.05, with z along the axis of Vzz. These counts move charge from anions to cations, so they compare only between sites with like neighbours, and to about 0.03 electron. A positive imbalance makes Vzz more positive, but uneven p orbitals, which aren't counted, often outweigh it.", "The isomer shift is against Ir metal, from the density at the nucleus by a straight line that is fitted to the measured shifts of 7 sites. So few sites make the known error itself unsure, and five of them are complex ions, which we calculated in salts of our own choice.", "The remaining notes are on the crystal's structure and ground state.", "The magnetic order is undecided, since the lowest states are too close to rank with confidence. Only some starts reach its moments, and DFT often gives such a metal moments that the real one lacks, so this one's may not be real."]}, "run_times": {"this_property": ["r²SCAN single point with electric field gradients (16 atoms, 784 k-points, spin-polarised): 7.3 min on 16 vCPUs (Intel Xeon).", "r²SCAN single point with electric field gradients on a coarser k-mesh as a check (16 atoms, 400 k-points, spin-polarised): 2.2 min on 16 vCPUs (Intel Xeon).", "r²SCAN single point (16 atoms, 400 k-points, spin-polarised): 76 s on 16 vCPUs (AMD EPYC).", "Together these used 2.9 vCPU-hours."]}}